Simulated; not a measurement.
{"series": "On surfaces of HfF₄, HCl hands one Cl to a metal atom, and leaves with one of the surface's halogen atoms", "what_changes": "the face or the site", "about": "These values are gathered from the members' own records, and the series may have further members that aren't given here. A pair of members is compared in the methods that have both. The methods disagree on it if two put it in opposite orders, each by more than any stated margin, and it's otherwise too close to tell if one is within that margin. Signs are counted likewise. A percentage is null where the mean size is within the margin. Agreement between methods doesn't show that they're right.", "quantities": [{"quantity": "the barrier from the lowest earlier minimum on the surface to the saddle, in eV"}, {"quantity": "the largest rise on the whole way from the reactants to the products, any desorption included, in eV", "methods_and_checks": ["A model of a step in thermal atomic layer etching. Materials and reagents are varied systematically, so this pair needn't be a known or workable etch. A star marks what is bound to the surface. Each gas is the one written molecule, though some would condense or form dimers, as those of Al and Ga do strongly. Plane-wave PAW DFT on slabs in the DFT code, with no zero-point terms. A learned potential proposed the structures, r²SCAN+rVV10 converged them, and any other method is a single point on those. This sort missed our check against the temperatures at which chlorosilanes begin to exchange Cl for F on fluoride powders, which tests only an order. Over 14 cases, the path's highest point over the free reagent in r²SCAN+rVV10 put 16 of 22 like pairs (73%) in the measured order, where the mark was 75% and chance gives 50%. No other reagent or sort of surface was tested. Si(CH₃)₄, which doesn't react, lay above SiCl₄ on 5 of the 5 fluorides that have both values, where the mark was 5 of 6. No single step's measured barrier was found. RPBE has no dispersion term, so can put a state that dispersion binds, as it does a large adsorbed molecule, far too high. The methods' agreement is therefore also counted without it. A search with twice the effort and another seed led DFT to a highest saddle or a product over 0.1 eV lower in 8 of 28 repeated cases (by up to 1.19 eV), and to another sort of outcome in 3. On bare oxides alone, it found a lower one in 4 of 7. "], "members": [{"member": "HfF₄(-111)", "note": "F* + HCl → Cl* + HF. H goes to a terminal F of the same Hf atom. In r²SCAN+rVV10 this path's own products lie 0.3 eV above the saddle. In r²SCAN+rVV10 it is the leaving molecule's desorption (with any later settling of the surface), after the exchange, from the most strongly bound state that a separate search found, into which no path was calculated. Along the path alone it's 0.74 eV. Its own record lists a doubt.", "r²SCAN+rVV10": 0.85, "HSE06-D3(BJ)": 0.68, "rev-vdW-DF2": 0.64, "RPBE": 0.47, "ωB97M-V": 0.73}, {"member": "HfF₄(100)", "note": "F* + HCl → Cl* + HF. H goes to a terminal F of the same Hf atom. In r²SCAN+rVV10 this path's own products lie 0.4 eV above the saddle.", "r²SCAN+rVV10": 0.96, "HSE06-D3(BJ)": 0.75, "rev-vdW-DF2": 0.78, "RPBE": 0.51, "ωB97M-V": 0.88}, {"member": "HfF₄(100) with one added HfF₄ unit", "note": "F* + HCl → Cl* + HF. H goes to a terminal F that isn't bonded to that Hf atom. In r²SCAN+rVV10 this path's own products lie 0.8 eV above the saddle. Its rise runs up to a product that has a lower form."}, {"member": "amorphous HfF₄", "note": "F* + HCl → Cl* + HF. H goes to a terminal F of the same Hf atom. In r²SCAN+rVV10 this path's own products lie 0.5 eV above the saddle. Its own record lists a doubt. ", "HSE06-D3(BJ)": 0.55, "rev-vdW-DF2": 0.59, "RPBE": 0.34, "ωB97M-V": 0.68}]}, {"quantity": "the saddle's energy from the gas, in eV", "methods_and_checks": ["A model of a step in thermal atomic layer etching. Materials and reagents are varied systematically, so this pair needn't be a known or workable etch. A star marks what is bound to the surface. Each gas is the one written molecule, though some would condense or form dimers, as those of Al and Ga do strongly. Plane-wave PAW DFT on slabs in the DFT code, with no zero-point terms. A learned potential proposed the structures, r²SCAN+rVV10 converged them, and any other method is a single point on those. This sort missed our check against the temperatures at which chlorosilanes begin to exchange Cl for F on fluoride powders, which tests only an order. Over 14 cases, the path's highest point over the free reagent in r²SCAN+rVV10 put 16 of 22 like pairs (73%) in the measured order, where the mark was 75% and chance gives 50%. No other reagent or sort of surface was tested. Si(CH₃)₄, which doesn't react, lay above SiCl₄ on 5 of the 5 fluorides that have both values, where the mark was 5 of 6. No single step's measured barrier was found. RPBE has no dispersion term, so can put a state that dispersion binds, as it does a large adsorbed molecule, far too high. The methods' agreement is therefore also counted without it. A search with twice the effort and another seed led DFT to a highest saddle or a product over 0.1 eV lower in 8 of 28 repeated cases (by up to 1.19 eV), and to another sort of outcome in 3. On bare oxides alone, it found a lower one in 4 of 7. "], "members": [{"member": "HfF₄(-111)", "note": "F* + HCl → Cl* + HF. H goes to a terminal F of the same Hf atom. In r²SCAN+rVV10 this path's own products lie 0.3 eV above the saddle. Its own record lists a doubt.", "r²SCAN+rVV10": -0.11, "HSE06-D3(BJ)": 0.01, "rev-vdW-DF2": 0.02, "RPBE": 0.45, "ωB97M-V": 0.05}, {"member": "HfF₄(100)", "note": "F* + HCl → Cl* + HF. H goes to a terminal F of the same Hf atom. In r²SCAN+rVV10 this path's own products lie 0.4 eV above the saddle.", "r²SCAN+rVV10": -0.13, "HSE06-D3(BJ)": -0.01, "rev-vdW-DF2": 0.01, "RPBE": 0.51, "ωB97M-V": 0.01}, {"member": "HfF₄(100) with one added HfF₄ unit", "note": "F* + HCl → Cl* + HF. H goes to a terminal F that isn't bonded to that Hf atom. In r²SCAN+rVV10 this path's own products lie 0.8 eV above the saddle. Its starting surface lies 0.1 eV above its lowest form. Its own record lists a doubt. Its saddle is very loose, or another motion's.", "r²SCAN+rVV10": -0.41, "HSE06-D3(BJ)": -0.42, "rev-vdW-DF2": -0.36, "RPBE": -0.11, "ωB97M-V": -0.21}, {"member": "amorphous HfF₄", "note": "F* + HCl → Cl* + HF. H goes to a terminal F of the same Hf atom. In r²SCAN+rVV10 this path's own products lie 0.5 eV above the saddle. Its own record lists a doubt.", "r²SCAN+rVV10": -0.33, "HSE06-D3(BJ)": -0.21, "rev-vdW-DF2": -0.18, "RPBE": 0.34, "ωB97M-V": -0.17}], "agreement": {"margin": 0.03, "all methods but RPBE": {"on_each_member's_sign": {"agree": 2, "disagree": 1, "too_close_to_tell": 1}, "on_each_pair's_order": {"agree": 5, "disagree": 0, "too_close_to_tell": 1}}, "all methods": {"on_each_member's_sign": {"agree": 1, "disagree": 3}, "on_each_pair's_order": {"agree": 5, "disagree": 1}}, "HSE06-D3(BJ) against r²SCAN+rVV10": {"on_each_member's_sign": {"agree": 2, "disagree": 0, "too_close_to_tell": 2}, "on_each_pair's_order": {"agree": 5, "disagree": 0, "too_close_to_tell": 1}, "mean_difference": 0.0875, "mean_absolute_difference_as_percent_of_the_mean_size": 37.8, "mean_absolute_difference_in_changes_between_members_as_percent_of_their_mean_size": 35.5}, "rev-vdW-DF2 against r²SCAN+rVV10": {"on_each_member's_sign": {"agree": 2, "disagree": 0, "too_close_to_tell": 2}, "on_each_pair's_order": {"agree": 5, "disagree": 0, "too_close_to_tell": 1}, "mean_difference": 0.118, "mean_absolute_difference_as_percent_of_the_mean_size": 48.0, "mean_absolute_difference_in_changes_between_members_as_percent_of_their_mean_size": 28.2}, "ωB97M-V against r²SCAN+rVV10": {"on_each_member's_sign": {"agree": 2, "disagree": 1, "too_close_to_tell": 1}, "on_each_pair's_order": {"agree": 5, "disagree": 0, "too_close_to_tell": 1}, "mean_difference": 0.165, "mean_absolute_difference_as_percent_of_the_mean_size": 67.3, "mean_absolute_difference_in_changes_between_members_as_percent_of_their_mean_size": 16.4}, "RPBE against r²SCAN+rVV10": {"on_each_member's_sign": {"agree": 1, "disagree": 3}, "on_each_pair's_order": {"agree": 5, "disagree": 0, "too_close_to_tell": 1}, "mean_difference": 0.542, "mean_absolute_difference_as_percent_of_the_mean_size": 221.4, "mean_absolute_difference_in_changes_between_members_as_percent_of_their_mean_size": 108.2}}}, {"quantity": "the adsorption energy, in eV", "methods_and_checks": ["A model of a step in thermal atomic layer etching. Materials and reagents are varied systematically, so this pair needn't be a known or workable etch. A star marks what is bound to the surface. Each gas is the one written molecule, though some would condense or form dimers, as those of Al and Ga do strongly. Plane-wave PAW DFT on slabs in the DFT code, with no zero-point terms. A learned potential proposed the structures, r²SCAN+rVV10 converged them, and any other method is a single point on those. This sort missed our check against the temperatures at which chlorosilanes begin to exchange Cl for F on fluoride powders, which tests only an order. Over 14 cases, the path's highest point over the free reagent in r²SCAN+rVV10 put 16 of 22 like pairs (73%) in the measured order, where the mark was 75% and chance gives 50%. No other reagent or sort of surface was tested. Si(CH₃)₄, which doesn't react, lay above SiCl₄ on 5 of the 5 fluorides that have both values, where the mark was 5 of 6. No single step's measured barrier was found. RPBE has no dispersion term, so can put a state that dispersion binds, as it does a large adsorbed molecule, far too high. The methods' agreement is therefore also counted without it. A search with twice the effort and another seed led DFT to a highest saddle or a product over 0.1 eV lower in 8 of 28 repeated cases (by up to 1.19 eV), and to another sort of outcome in 3. On bare oxides alone, it found a lower one in 4 of 7. "], "members": [{"member": "HfF₄(-111)", "note": "F* + HCl → Cl* + HF. Its own record lists a doubt.", "r²SCAN+rVV10": -0.52, "HSE06-D3(BJ)": -0.42, "rev-vdW-DF2": -0.33, "RPBE": 0.47, "ωB97M-V": -0.47}, {"member": "HfF₄(100)", "note": "F* + HCl → Cl* + HF.", "r²SCAN+rVV10": -0.72, "HSE06-D3(BJ)": -0.6, "rev-vdW-DF2": -0.53, "RPBE": 0.15, "ωB97M-V": -0.66}, {"member": "HfF₄(100) with one added HfF₄ unit", "note": "F* + HCl → Cl* + HF. Its starting surface lies 0.1 eV above its lowest form. Its own record lists a doubt.", "r²SCAN+rVV10": -0.72, "HSE06-D3(BJ)": -0.59, "rev-vdW-DF2": -0.49, "RPBE": 0.24, "ωB97M-V": -0.6}, {"member": "amorphous HfF₄", "note": "F* + HCl → Cl* + HF. Its own record lists a doubt. ", "r²SCAN+rVV10": -0.55, "HSE06-D3(BJ)": -0.45, "rev-vdW-DF2": -0.38, "RPBE": 0.18, "ωB97M-V": -0.51}], "agreement": {"margin": 0.03, "all methods but RPBE": {"on_each_member's_sign": {"agree": 4, "disagree": 0}, "on_each_pair's_order": {"agree": 4, "disagree": 0, "too_close_to_tell": 2}}, "all methods": {"on_each_member's_sign": {"agree": 0, "disagree": 4}, "on_each_pair's_order": {"agree": 2, "disagree": 1, "too_close_to_tell": 3}}, "HSE06-D3(BJ) against r²SCAN+rVV10": {"on_each_member's_sign": {"agree": 4, "disagree": 0}, "on_each_pair's_order": {"agree": 4, "disagree": 0, "too_close_to_tell": 2}, "mean_difference": 0.113, "mean_absolute_difference_as_percent_of_the_mean_size": 17.9, "mean_absolute_difference_in_changes_between_members_as_percent_of_their_mean_size": 14.3}, "rev-vdW-DF2 against r²SCAN+rVV10": {"on_each_member's_sign": {"agree": 4, "disagree": 0}, "on_each_pair's_order": {"agree": 4, "disagree": 0, "too_close_to_tell": 2}, "mean_difference": 0.195, "mean_absolute_difference_as_percent_of_the_mean_size": 31.1, "mean_absolute_difference_in_changes_between_members_as_percent_of_their_mean_size": 23.4}, "ωB97M-V against r²SCAN+rVV10": {"on_each_member's_sign": {"agree": 4, "disagree": 0}, "on_each_pair's_order": {"agree": 4, "disagree": 0, "too_close_to_tell": 2}, "mean_difference": 0.0675, "mean_absolute_difference_as_percent_of_the_mean_size": 10.8, "mean_absolute_difference_in_changes_between_members_as_percent_of_their_mean_size": 32.5}, "RPBE against r²SCAN+rVV10": {"on_each_member's_sign": {"agree": 0, "disagree": 4}, "on_each_pair's_order": {"agree": 2, "disagree": 1, "too_close_to_tell": 3}, "mean_difference": 0.887, "mean_absolute_difference_as_percent_of_the_mean_size": 141.4, "mean_absolute_difference_in_changes_between_members_as_percent_of_their_mean_size": 113.0}}}, {"quantity": "the reaction energy, in eV", "methods_and_checks": ["A model of a step in thermal atomic layer etching. Materials and reagents are varied systematically, so this pair needn't be a known or workable etch. A star marks what is bound to the surface. Each gas is the one written molecule, though some would condense or form dimers, as those of Al and Ga do strongly. Plane-wave PAW DFT on slabs in the DFT code, with no zero-point terms. A learned potential proposed the structures, r²SCAN+rVV10 converged them, and any other method is a single point on those. This sort missed our check against the temperatures at which chlorosilanes begin to exchange Cl for F on fluoride powders, which tests only an order. Over 14 cases, the path's highest point over the free reagent in r²SCAN+rVV10 put 16 of 22 like pairs (73%) in the measured order, where the mark was 75% and chance gives 50%. No other reagent or sort of surface was tested. Si(CH₃)₄, which doesn't react, lay above SiCl₄ on 5 of the 5 fluorides that have both values, where the mark was 5 of 6. No single step's measured barrier was found. RPBE has no dispersion term, so can put a state that dispersion binds, as it does a large adsorbed molecule, far too high. The methods' agreement is therefore also counted without it. A search with twice the effort and another seed led DFT to a highest saddle or a product over 0.1 eV lower in 8 of 28 repeated cases (by up to 1.19 eV), and to another sort of outcome in 3. On bare oxides alone, it found a lower one in 4 of 7. "], "members": [{"member": "HfF₄(-111)", "note": "F* + HCl → Cl* + HF. Its own record lists a doubt.", "r²SCAN+rVV10": 0.22, "HSE06-D3(BJ)": 0.13, "rev-vdW-DF2": 0.24, "RPBE": 0.3, "ωB97M-V": 0.21}, {"member": "HfF₄(100)", "note": "F* + HCl → Cl* + HF.", "r²SCAN+rVV10": 0.24, "HSE06-D3(BJ)": 0.15, "rev-vdW-DF2": 0.25, "RPBE": 0.36, "ωB97M-V": 0.22}, {"member": "HfF₄(100) with one added HfF₄ unit", "note": "F* + HCl → Cl* + HF. The surfaces before and after are each in the lowest form that was found with the ligand on that atom, and not the path's own. Any moves count from a rebuilt surface, 0.09 eV below the prepared one in r²SCAN+rVV10, in which the Hf atom has 6 F as neighbours. r²SCAN+rVV10 chose those forms, and in rev-vdW-DF2, RPBE and HSE06-D3(BJ) the path's own starting surface is lower, and in RPBE the path's own product is lower. Its own record lists a doubt.", "r²SCAN+rVV10": 0.23, "rev-vdW-DF2": 0.25, "RPBE": 0.29, "HSE06-D3(BJ)": 0.14, "ωB97M-V": 0.22}, {"member": "amorphous HfF₄", "note": "F* + HCl → Cl* + HF. Its own record lists a doubt.", "r²SCAN+rVV10": 0.19, "HSE06-D3(BJ)": 0.1, "rev-vdW-DF2": 0.21, "RPBE": 0.33, "ωB97M-V": 0.17}], "agreement": {"margin": 0.03, "all methods but RPBE": {"on_each_member's_sign": {"agree": 4, "disagree": 0}, "on_each_pair's_order": {"agree": 2, "disagree": 0, "too_close_to_tell": 4}}, "all methods": {"on_each_member's_sign": {"agree": 4, "disagree": 0}, "on_each_pair's_order": {"agree": 0, "disagree": 1, "too_close_to_tell": 5}}, "HSE06-D3(BJ) against r²SCAN+rVV10": {"on_each_member's_sign": {"agree": 4, "disagree": 0}, "on_each_pair's_order": {"agree": 2, "disagree": 0, "too_close_to_tell": 4}, "mean_difference": -0.09, "mean_absolute_difference_as_percent_of_the_mean_size": 40.9, "mean_absolute_difference_in_changes_between_members_as_percent_of_their_mean_size": null}, "rev-vdW-DF2 against r²SCAN+rVV10": {"on_each_member's_sign": {"agree": 4, "disagree": 0}, "on_each_pair's_order": {"agree": 2, "disagree": 0, "too_close_to_tell": 4}, "mean_difference": 0.0175, "mean_absolute_difference_as_percent_of_the_mean_size": 8.0, "mean_absolute_difference_in_changes_between_members_as_percent_of_their_mean_size": null}, "ωB97M-V against r²SCAN+rVV10": {"on_each_member's_sign": {"agree": 4, "disagree": 0}, "on_each_pair's_order": {"agree": 2, "disagree": 0, "too_close_to_tell": 4}, "mean_difference": -0.015, "mean_absolute_difference_as_percent_of_the_mean_size": 6.8, "mean_absolute_difference_in_changes_between_members_as_percent_of_their_mean_size": null}, "RPBE against r²SCAN+rVV10": {"on_each_member's_sign": {"agree": 4, "disagree": 0}, "on_each_pair's_order": {"agree": 0, "disagree": 1, "too_close_to_tell": 5}, "mean_difference": 0.1, "mean_absolute_difference_as_percent_of_the_mean_size": 45.5, "mean_absolute_difference_in_changes_between_members_as_percent_of_their_mean_size": null}}}]}